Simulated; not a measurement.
{"material": "A free film of β (C2/m) Ga2O3 with (010) faces, 10 layers of cations thick, at its crystal's own lattice, with 3 × (O replaced by 2 F) on each face of the cell", "series": ["A free film of β (C2/m) Ga2O3 with (010) faces, 10 layers of cations thick, at its crystal's own lattice, with both faces ended alike. What changes is the ending.", "A free film of β (C2/m) Ga2O3 with (010) faces, 10 layers of cations thick, at its crystal's own lattice, with n × (O replaced by 2 F) on each face of the cell. What changes is the number n."], "method": "Plane-wave PAW DFT in VASP 6.6.1, with static nuclei and a 600 eV cutoff, on a neutral periodic film of Ga40O54F12 with 14 Å of vacuum and a dipole correction. It was cut from the crystal's r²SCAN+rVV10 structure (indexed on a cell of 12.246, 3.042 and 5.813 Å at 90.0°, 103.8° and 90.0°), with a face of 5.813 × 12.242 Å at 76.3°. Energies are on a 3×1 k-mesh that is shifted off Γ. There is no vibrational energy, substrate or electrode. The learned potential PET-MAD, with an electrostatic term of ours, relaxed 2058 arrangements of a face on 4 cuts of the crystal, with the inside held, and then 111 whole films. With its steps, r²SCAN+rVV10 relaxed 9 structures, and this is the lowest that keeps the phase. The others ended +0.10, +0.22, +0.38, +0.39, +0.44, +0.47, +0.63 and +0.76 eV from it. No larger cell was searched, and no other phase unless the film fell into it. Every atom was free, with no symmetry. The other functionals' values are single points on that structure and on its crystal's. By our own marks, a film keeps its phase if at most a twentieth of its middle layers' bonds break, as few are new, and as vectors they lie within 0.35 Å of the crystal's on average. A bond that moves by over 1.2 Å counts as broken.", "known_errors": ["We have no measured energy for this sort of ending.", "The crystals' ionisation energies in HSE06, one-shot or self-consistent, against 9 from photoemission on oxides and GaN: 7% off on average (our mark is 10%), and 3 are too large in size; the changes between them are 71% off (mark 50%), and 24 of 27 go the right way. This missed our marks.", "A search with twice the effort, from another seed, found a lower form, by over 0.02 J/m², in 3 of 34 films with an ending or moved ions that keep their phase. The largest gain was 0.09 J/m², or 8% of their mean surface energy.", "The records give the forms so found, but a film with no such start may have missed as much.", "In PBEsol, Quantum ESPRESSO's energies for each area differ from VASP's by 1.1% on average, in 82 of our bare films.", "On average over the 11 of our bare Ga2O3 films that had both, one-shot HSE06 differs from self-consistent HSE06 by 0.3% in the energy for each area, +0.09 eV (+1.2%) in the ionisation energy and +0.02 eV (+0.5%) in the gap."], "thickness_at_the_crystal's_density_nm": 1.52, "r²SCAN+rVV10_phase": "Of the 120 bonds that its middle has as cut, it has broken 0, and it has made 0 new. As vectors they lie 0.06 Å from the crystal's. The coordination there is 4.9. So it keeps its phase.", "energies": {"about": "The film's energy over that of its crystal and the gases, for the area of its two faces, so it's their mean. The cell takes up 12 HF and gives off 6 H2O, as free molecules at 0 K.", "surface_energy_J_per_m2": {"r²SCAN+rVV10": 0.348, "r²SCAN": 0.18, "PBEsol": 0.237, "LDA": 0.251, "spread_as_percent_of_the_main_value": 48}, "the_compound's_usual_phase": "β (C2/m)", "the_film's_energy_over_that_phase's_crystal_and_the_gases_meV_per_cation": {"r²SCAN+rVV10": 75.2, "r²SCAN": 38.9, "PBEsol": 51.1, "LDA": 54.1}, "coverage": "4.34 × (O replaced by 2 F) per nm²", "energy_of_the_change_from_the_bare_film_eV": {"for": "each (O replaced by 2 F)", "r²SCAN+rVV10": -2.061, "r²SCAN": -1.938, "PBEsol": -1.618, "LDA": -1.967, "methods_agree_on_the_sign": "yes"}}, "r²SCAN+rVV10_stress": {"about": "The film's stress beyond its crystal's, as the mean of its two faces. It's positive where a face would shrink, and x is along the cell's first axis.", "surface_stress_N_per_m": {"xx": -1.31, "yy": 0.86, "xy": -0.87}}, "levels_eV": {"the_top's_vacuum_over_the_bottom's": {"r²SCAN+rVV10": 0.0, "r²SCAN": 0.0, "PBEsol": 0.0, "LDA": 0.0}}, "r²SCAN+rVV10_structure": {"about": "Coordinations are Hoppe's effective ones, with their weighted bond lengths. An anion's charge is Bader's, with its hydrogens'. A face's anions are those down to 1.2 Å under its outer layer of cations.", "space_group_within_0.05_A": "Pc", "its_cut_leaves_two_like_faces": true, "the_crystal": {"coordination": 4.9, "bond_A": 1.931, "bader_charge_e": 1.95, "anions": ["4 O on 3 cations at 1.89 Å, -1.30 e", "2 O on 4 cations at 2.01 Å, -1.30 e"]}, "layers_of_cations_from_the_top": {"coordination": [4.8, 4.9, 4.8, 4.9, 4.9, 4.9, 4.9, 4.8, 4.9, 4.8], "bond_A": [1.911, 1.912, 1.929, 1.929, 1.929, 1.929, 1.929, 1.929, 1.912, 1.911], "bader_charge_e": [2.02, 1.97, 1.96, 1.96, 1.96, 1.96, 1.96, 1.96, 1.97, 2.02]}, "spacings_between_them_A": [1.406, 1.509, 1.548, 1.497, 1.542, 1.497, 1.548, 1.509, 1.406], "their_changes_from_the_crystal's_percent": [-7.5, -0.8, 1.8, -1.6, 1.4, -1.6, 1.8, -0.8, -7.5], "each_face's_anions_and_any_foreign_ones_inside": {"top": ["2 F on 1 cation at 1.76 Å, -0.72 e", "4 F on 2 cations at 1.92 Å, -0.74 e", "1 O on 2 cations at 1.81 Å, -1.19 e", "2 O on 3 cations at 1.92 Å, -1.28 e"], "bottom": ["2 F on 1 cation at 1.76 Å, -0.72 e", "4 F on 2 cations at 1.92 Å, -0.74 e", "1 O on 2 cations at 1.81 Å, -1.19 e", "2 O on 3 cations at 1.92 Å, -1.28 e"]}, "cell_A": [[5.813, 0.0, 0.0], [2.898, 11.894, 0.0], [0.0, 0.0, 30.8]], "fractional_positions": {"F": "0.0618 0.1651 0.7735; 0.2501 0.5149 0.7609; 0.7468 0.5028 0.7606; 0.2612 0.9997 0.7188; 0.5782 0.3470 0.7153; 0.4242 0.6647 0.7135; 0.9238 0.1648 0.2865; 0.0779 0.8471 0.2847; 0.7608 0.4998 0.2811; 0.2464 0.0029 0.2394; 0.7496 0.0150 0.2391; 0.5607 0.6653 0.2265", "O": "0.7703 0.9734 0.7258; 0.8819 0.6730 0.7155; 0.1090 0.3446 0.7143; 0.3935 0.1677 0.6772; 0.7488 0.5062 0.6758; 0.2535 0.5032 0.6757; 0.9312 0.1599 0.6732; 0.6048 0.8308 0.6680; 0.0756 0.8279 0.6666; 0.7401 0.0049 0.6250; 0.5532 0.3353 0.6239; 0.1055 0.3240 0.6234; 0.2581 0.9978 0.6216; 0.4477 0.6660 0.6212; 0.8943 0.6748 0.6205; 0.7610 0.4941 0.5767; 0.2387 0.5053 0.5757; 0.3833 0.1739 0.5749; 0.9373 0.1660 0.5737; 0.6124 0.8279 0.5723; 0.0594 0.8358 0.5711; 0.5528 0.3360 0.5259; 0.1085 0.3276 0.5253; 0.7374 0.0054 0.5250; 0.4440 0.6646 0.5244; 0.8889 0.6731 0.5239; 0.2592 0.9969 0.5229; 0.7592 0.4969 0.4771; 0.3888 0.1731 0.4761; 0.9439 0.1646 0.4756; 0.2374 0.5054 0.4750; 0.6085 0.8276 0.4746; 0.0527 0.8361 0.4741; 0.5593 0.3358 0.4289; 0.1123 0.3279 0.4277; 0.4371 0.6660 0.4263; 0.8832 0.6740 0.4251; 0.7385 0.0053 0.4243; 0.2608 0.9942 0.4233; 0.3941 0.1749 0.3794; 0.9474 0.1661 0.3788; 0.7578 0.4979 0.3784; 0.6052 0.8240 0.3766; 0.0529 0.8354 0.3761; 0.2399 0.5050 0.3750; 0.5753 0.3280 0.3334; 0.1045 0.3309 0.3320; 0.4309 0.6599 0.3268; 0.7532 0.0033 0.3243; 0.2484 0.0062 0.3242; 0.8932 0.6678 0.3227; 0.6087 0.8447 0.2857; 0.3815 0.1731 0.2845; 0.2700 0.4735 0.2742", "Ga": "0.0014 0.5053 0.7213; 0.4988 0.5058 0.7211; 0.1189 0.1893 0.7195; 0.8578 0.8269 0.7122; 0.7073 0.0727 0.6810; 0.2929 0.9128 0.6714; 0.3446 0.3312 0.6711; 0.6614 0.6696 0.6681; 0.7934 0.4087 0.6275; 0.2077 0.5940 0.6258; 0.1418 0.1568 0.6233; 0.8472 0.8453 0.6190; 0.6975 0.0916 0.5755; 0.3391 0.3426 0.5745; 0.6608 0.6568 0.5724; 0.2984 0.9100 0.5722; 0.7935 0.4096 0.5267; 0.2038 0.5902 0.5252; 0.1536 0.1588 0.5251; 0.8416 0.8429 0.5230; 0.3416 0.3429 0.4770; 0.6536 0.6588 0.4749; 0.7037 0.0902 0.4748; 0.2934 0.9096 0.4733; 0.7983 0.4100 0.4278; 0.1606 0.1569 0.4276; 0.8390 0.8426 0.4255; 0.1973 0.5916 0.4245; 0.3471 0.3453 0.3810; 0.6415 0.6568 0.3767; 0.7074 0.0940 0.3742; 0.2931 0.9088 0.3725; 0.1610 0.1697 0.3319; 0.8443 0.8313 0.3289; 0.7926 0.4129 0.3286; 0.2070 0.5727 0.3190; 0.3574 0.3270 0.2877; 0.6184 0.6894 0.2805; 0.9984 0.0059 0.2788; 0.5010 0.0054 0.2786"}}, "run_times": ["a crystal's r²SCAN+rVV10 relaxation in VASP, with steps from PET-MAD (10 atoms): 616 s on 16 vCPUs (AMD EPYC).", "a search of the faces with the learned potential PET-MAD, 12 runs (100 to 106 atoms): 266 to 1,573 s each on 16 vCPUs (AMD EPYC, Intel Xeon).", "a film's r²SCAN+rVV10 relaxation in VASP, with steps from PET-MAD, 20 runs (100 to 106 atoms): 1,239 to 3,834 s each on 32 vCPUs (AMD EPYC, Intel Xeon).", "relaxations with the learned potential PET-MAD, 6 runs (100 to 106 atoms): 37 to 71 s each on 8 vCPUs (AMD EPYC, Intel Xeon).", "a film's single points in VASP, in r²SCAN+rVV10, r²SCAN, PBEsol and the LDA, with Bader's charges by critic2, 2 runs (100 to 106 atoms): 3,177 to 3,242 s each on 32 vCPUs (AMD EPYC).", "a crystal's single points in VASP, in r²SCAN+rVV10, r²SCAN, PBEsol and the LDA, with Bader's charges by critic2 (10 atoms): 716 s on 8 vCPUs (AMD EPYC).", "a crystal's single points in VASP, in r²SCAN+rVV10, r²SCAN, PBEsol and the LDA, with Bader's charges by critic2 (10 atoms): 281 s on 16 vCPUs (Intel Xeon).", "a molecule's r²SCAN+rVV10 relaxation in VASP, and its single points in the other functionals, 2 runs (2 to 3 atoms): 457 to 496 s each on 16 vCPUs (AMD EPYC).", "a crystal's one-shot HSE06 single point in VASP, after one in r²SCAN+rVV10, 2 runs (10 atoms): 464 to 1,780 s each on 16 vCPUs (AMD EPYC)."]}